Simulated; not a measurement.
{"formula": "Mg2Ag8Zn", "space_group": "Imm2", "property": "plasma frequency and Fermi velocity", "method": {"name": "r²SCAN", "program": "The DFT code and BoltzTraP2 26.3.1", "known_error": "In our tests on 28 metals, its plasma frequencies missed the measured ones by 13% in the median and were mostly too high, most of all in the magnets Fe and FeSn, at 1.7 and 2.6 times the measured."}, "notes": ["BoltzTraP2 interpolated the bands from 1272 irreducible k-points. The sums over the Fermi surface are at 300 K, without spin–orbit coupling. The plasma frequency is Drude's, unscreened. All electrons are taken to have one mean free path λ, which isn't calculated. Correlations that make electrons heavier are left out."], "structure": {"cell": {"a": 4.517, "b": 11.874, "c": 7.252}, "sites": [["Mg", "4d", 0, 0.3531, 0], ["Ag", "2a", 0, 0, 0.5002], ["Ag", "2b", 0, 0.5, 0.288], ["Ag", "4d", 0, 0.1445, 0.815], ["Ag", "4d", 0, 0.2044, 0.2945], ["Ag", "4d", 0, 0.3584, 0.5937], ["Zn", "2a", 0, 0, 0.1155]], "relaxed_in": "r²SCAN", "starting_structure": "a calculated one from the Alexandria database"}, "values": {"plasma_frequency_eV": 7.11, "rms_fermi_velocity_1e5_m_per_s": 10.4, "resistivity_times_mean_free_path_1e-16_ohm_m2": 10.7, "lowest_plasma_frequency_eV": 6.87, "highest_plasma_frequency_eV": 7.32, "resistivity_times_mean_free_path_along_best_axis_1e-16_ohm_m2": 9.93, "resistivity_times_mean_free_path_along_worst_axis_1e-16_ohm_m2": 11.4}, "ground_state": {"method": "r²SCAN", "program": "dft", "energy_above_hull_meV_per_atom": 72, "magnetic_order": "none"}, "notes_on_the_results": {"notes": ["The plasma frequency is 7.32 eV along a, 7.14 along b and 6.87 along c, with a root mean square of 7.11. On their own k-mesh, these sums have 0.31 states per eV and atom at the Fermi level.", "The resistivity times λ is 9.93 × 10⁻¹⁶ Ω m² along a, 11.1 along b and 11.4 along c, with a harmonic mean of 10.7."]}, "run_times": {"this_property": ["r²SCAN single point with band energies, 8 runs (11 atoms, 240 k-points): from 21 s (bands at 188 k-points) to 77 s (bands at 320 k-points) on 16 vCPUs, summing to 5.0 min.", "BoltzTraP2, band interpolation and Boltzmann transport, 4 runs (11 atoms, 7 bands): from 16 s (1,272 irreducible k-points) to 34 s (454 irreducible k-points) on 4 vCPUs (AMD EPYC), summing to 1.7 min.", "Together these used 86 vCPU-minutes."]}}